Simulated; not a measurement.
{"formula": "BaO", "space_group": "Fm-3m", "property": "cell", "units": {"volume": "Å³ per atom", "a": "Å"}, "notes": ["A calculated cell leaves out zero-point and thermal expansion, unless its method names them.", "The starting structure is a measured one from the Crystallography Open Database, with 2 atoms in the primitive cell.", "A method without structure_from relaxed the crystal itself. Its time sums all of its runs on this crystal, with any search of magnetic orders. A method with structure_from starts from that ground state, whose runs its time leaves out, and so does one with relaxed_again_from, which then relaxes the crystal by its own method. Runs on elements and free atoms, which many crystals share, are mostly left out too. Machines differ, so like runs' times can differ severalfold. K-points are counted before symmetry."], "calculated": {"learned potentials": [{"method": "MACE-MPA-0 (a learned potential that was trained on PBE), at its own relaxed structure and not DFT's", "program": "UPET 0.3.1; MACE 0.3.16; ASE 3.30", "calculation": "a look by learned potentials", "values": {"volume": 21.83}, "vCPU_hours": 0.28, "longest_run": "The learned potentials MACE-MPA-0, PET-MAD, PET-OMat and PET-OMATPES, relaxation in each (8 atoms): 48 s on 4 vCPUs (AMD EPYC)", "time_is_shared_with": ["PET-MAD", "PET-OMATPES", "PET-OMat"]}, {"method": "PET-MAD (a learned potential that was trained on r²SCAN), at its own relaxed structure and not DFT's", "program": "UPET 0.3.1; MACE 0.3.16; ASE 3.30", "calculation": "a look by learned potentials", "values": {"volume": 21.26}, "vCPU_hours": 0.28, "longest_run": "The learned potentials MACE-MPA-0, PET-MAD, PET-OMat and PET-OMATPES, relaxation in each (8 atoms): 48 s on 4 vCPUs (AMD EPYC)", "time_is_shared_with": ["PET-OMATPES", "PET-OMat", "MACE-MPA-0"]}, {"method": "PET-OMat (a learned potential that was trained on PBE), at its own relaxed structure and not DFT's", "program": "UPET 0.3.1; MACE 0.3.16; ASE 3.30", "calculation": "a look by learned potentials", "values": {"volume": 22.06}, "vCPU_hours": 0.28, "longest_run": "The learned potentials MACE-MPA-0, PET-MAD, PET-OMat and PET-OMATPES, relaxation in each (8 atoms): 48 s on 4 vCPUs (AMD EPYC)", "time_is_shared_with": ["PET-MAD", "PET-OMATPES", "MACE-MPA-0"]}, {"method": "PET-OMATPES (a learned potential that was trained on r²SCAN), at its own relaxed structure and not DFT's", "program": "UPET 0.3.1; MACE 0.3.16; ASE 3.30", "calculation": "a look by learned potentials", "values": {"volume": 21.23}, "vCPU_hours": 0.28, "longest_run": "The learned potentials MACE-MPA-0, PET-MAD, PET-OMat and PET-OMATPES, relaxation in each (8 atoms): 48 s on 4 vCPUs (AMD EPYC)", "time_is_shared_with": ["PET-MAD", "PET-OMat", "MACE-MPA-0"]}], "the local density approximation": [{"method": "LDA", "program": "our DFT code", "values": {"volume": 20.06, "a": 5.434}, "vCPU_hours": 0.018, "longest_run": "Our DFT code, LDA relaxation (2 atoms, 6×6×6 k-mesh, 5 steps): 2 s on 4 vCPUs (Intel Xeon)"}], "GGAs": [{"method": "AM05", "program": "VASP 6.6.1", "values": {"volume": 20.95, "a": 5.513}}, {"method": "BLYP", "program": "our DFT code", "values": {"volume": 22.54, "a": 5.65}, "vCPU_hours": 0.026, "longest_run": "Our DFT code, BLYP single point (2 atoms, 6×6×6 k-mesh, spin-polarised): 8 s on 4 vCPUs (Intel Xeon)"}, {"method": "PBE", "program": "VASP 6.6.1", "values": {"volume": 21.61, "a": 5.571}}, {"method": "PBE", "program": "our DFT code", "values": {"volume": 21.65, "a": 5.574}, "vCPU_hours": 0.018, "longest_run": "Our DFT code, PBE relaxation (2 atoms, 6×6×6 k-mesh, 5 steps): 2 s on 4 vCPUs (Intel Xeon)"}, {"method": "PBEsol", "program": "our DFT code", "values": {"volume": 20.68, "a": 5.49}, "vCPU_hours": 0.018, "longest_run": "Our DFT code, PBEsol relaxation (2 atoms, 6×6×6 k-mesh, 5 steps): 2 s on 4 vCPUs (Intel Xeon)"}, {"method": "PBEsol", "program": "VASP 6.6.1", "values": {"volume": 20.7, "a": 5.492}}, {"method": "revPBE", "program": "our DFT code", "values": {"volume": 22.22, "a": 5.623}, "vCPU_hours": 0.018, "longest_run": "Our DFT code, revPBE relaxation (2 atoms, 6×6×6 k-mesh, 5 steps): 2 s on 4 vCPUs (Intel Xeon)"}, {"method": "RPBE", "program": "our DFT code", "values": {"volume": 22.43, "a": 5.641}, "vCPU_hours": 0.022, "longest_run": "Our DFT code, RPBE single point with band energies (2 atoms, 6×6×6 k-mesh, bands at 17 k-points): 5 s on 4 vCPUs (Intel Xeon)"}, {"method": "PBEsol, at 300 K with vibrations, on the crystal relaxed again in that", "program": "Our DFT code; the learned potential PET-OMAD; the learned potential PET-MAD; the learned potential PET-OMat", "relaxed_again_from": "r²SCAN", "calculation": "quasi-harmonic phonons", "notes": ["Learned potentials only chose its wavevectors and screened its stability."], "values": {"volume": 21.01}, "details": {"volume": "and 20.68 without them"}, "vCPU_hours": 0.38, "longest_run": "Our DFT code, PBEsol single point (8 atoms, 128 k-points): 50 s on 4 vCPUs (Intel Xeon)"}], "GGAs with dispersion forces": [{"method": "BEEF-vdW", "program": "VASP 6.6.1", "values": {"volume": 21.99, "a": 5.603}}, {"method": "optB86b-vdW", "program": "VASP 6.6.1", "values": {"volume": 21.03, "a": 5.521}}, {"method": "optB88-vdW", "program": "VASP 6.6.1", "values": {"volume": 21.27, "a": 5.541}}, {"method": "PBE+D3", "program": "our DFT code", "values": {"volume": 21.13, "a": 5.529}, "vCPU_hours": 0.019, "longest_run": "Our DFT code, PBE+D3 relaxation (2 atoms, 6×6×6 k-mesh, 4 steps): 2 s on 4 vCPUs (Intel Xeon)"}, {"method": "rev-vdW-DF2", "program": "VASP 6.6.1", "values": {"volume": 21.14, "a": 5.53}}, {"method": "revPBE+D3", "program": "our DFT code", "values": {"volume": 21.27, "a": 5.541}, "vCPU_hours": 0.024, "longest_run": "Our DFT code, revPBE+D3 single point (2 atoms, 6×6×6 k-mesh, spin-polarised): 7 s on 4 vCPUs (Intel Xeon)"}, {"method": "rVV10", "program": "VASP 6.6.1", "values": {"volume": 21.68, "a": 5.577}}, {"method": "vdW-DF-cx", "program": "VASP 6.6.1", "values": {"volume": 20.79, "a": 5.499}}, {"method": "vdW-DF2", "program": "VASP 6.6.1", "values": {"volume": 22.76, "a": 5.668}}, {"method": "vdW-DF3-opt2", "program": "VASP 6.6.1", "values": {"volume": 21.02, "a": 5.519}}], "meta-GGAs": [{"method": "LAK", "program": "VASP 6.6.1", "values": {"volume": 21.99, "a": 5.604}}, {"method": "MS2", "program": "VASP 6.6.1", "values": {"volume": 21.12, "a": 5.528}}, {"method": "revTPSS", "program": "VASP 6.6.1", "values": {"volume": 21.27, "a": 5.542}}, {"method": "r²SCAN", "program": "our DFT code", "values": {"volume": 21.3, "a": 5.544}, "vCPU_hours": 0.024, "longest_run": "Our DFT code, r²SCAN single point (2 atoms, 6×6×6 k-mesh, spin-polarised): 4 s on 4 vCPUs (AMD EPYC)"}, {"method": "r²SCAN", "program": "VASP 6.6.1", "values": {"volume": 21.31, "a": 5.545}}, {"method": "r²SCAN", "program": "ABINIT 10.8.3", "values": {"volume": 21.67, "a": 5.576}}, {"method": "r²SCAN+D3", "program": "our DFT code", "values": {"volume": 21.07, "a": 5.524}, "vCPU_hours": 0.032, "longest_run": "Our DFT code, r²SCAN+D3 single point (2 atoms, 6×6×6 k-mesh, spin-polarised): 13 s on 4 vCPUs (Intel Xeon)"}, {"method": "r²SCAN+D4", "program": "our DFT code", "values": {"volume": 21.15, "a": 5.531}, "vCPU_hours": 0.031, "longest_run": "Our DFT code, r²SCAN+D4 single point (2 atoms, 6×6×6 k-mesh, spin-polarised): 13 s on 4 vCPUs (Intel Xeon)"}, {"method": "r²SCAN+rVV10", "program": "our DFT code", "values": {"volume": 21.0, "a": 5.518}, "vCPU_hours": 0.046, "longest_run": "Our DFT code, r²SCAN+rVV10 single point (2 atoms, 6×6×6 k-mesh, spin-polarised): 20 s on 4 vCPUs (Intel Xeon)"}, {"method": "SCAN", "program": "VASP 6.6.1", "values": {"volume": 21.21, "a": 5.537}}, {"method": "r²SCAN, at 300 K with vibrations", "program": "Our DFT code; the learned potential PET-OMAD; the learned potential PET-MAD; the learned potential PET-OMat", "structure_from": "r²SCAN", "calculation": "quasi-harmonic phonons", "notes": ["Learned potentials only chose its wavevectors and screened its stability."], "values": {"volume": 21.62}, "details": {"volume": "and 21.30 without them"}, "vCPU_hours": 0.39, "longest_run": "Our DFT code, r²SCAN single point (8 atoms, 128 k-points): 30 s on 4 vCPUs (Intel Xeon)"}], "hybrid functionals": [{"method": "B3LYP", "program": "our DFT code", "values": {"volume": 21.95, "a": 5.6}, "vCPU_hours": 0.099, "longest_run": "Our DFT code, B3LYP relaxation (2 atoms, 5×5×5 k-mesh, 5 steps): 10 s on 16 vCPUs (Intel Xeon)"}, {"method": "HSE06", "program": "our DFT code", "values": {"volume": 21.16, "a": 5.532}, "vCPU_hours": 0.082, "longest_run": "Our DFT code, HSE06 relaxation (2 atoms, 5×5×5 k-mesh, 4 steps): 8 s on 16 vCPUs (Intel Xeon)"}, {"method": "HSE06", "program": "VASP 6.6.1", "values": {"volume": 21.17, "a": 5.532}}, {"method": "HSE06+D3", "program": "our DFT code", "values": {"volume": 20.37, "a": 5.462}, "vCPU_hours": 0.13, "longest_run": "Our DFT code, r²SCAN+rVV10 single point (2 atoms, 6×6×6 k-mesh, spin-polarised): 20 s on 4 vCPUs (Intel Xeon)"}, {"method": "HSEsol", "program": "our DFT code", "values": {"volume": 20.51, "a": 5.474}, "vCPU_hours": 0.088, "longest_run": "Our DFT code, HSEsol relaxation (2 atoms, 5×5×5 k-mesh, 5 steps): 11 s on 16 vCPUs (Intel Xeon)"}, {"method": "PBE0", "program": "our DFT code", "values": {"volume": 21.16, "a": 5.531}, "vCPU_hours": 0.1, "longest_run": "Our DFT code, PBE0 relaxation (2 atoms, 5×5×5 k-mesh, 4 steps): 9 s on 16 vCPUs (Intel Xeon)"}, {"method": "r²SCAN0", "program": "our DFT code", "values": {"volume": 21.04, "a": 5.521}, "vCPU_hours": 0.088, "longest_run": "Our DFT code, r²SCAN0 relaxation (2 atoms, 5×5×5 k-mesh, 4 steps): 10 s on 16 vCPUs (Intel Xeon)"}, {"method": "r²SCANh", "program": "our DFT code", "values": {"volume": 21.19, "a": 5.535}, "vCPU_hours": 0.074, "longest_run": "Our DFT code, r²SCANh relaxation (2 atoms, 5×5×5 k-mesh, 4 steps): 8 s on 16 vCPUs (Intel Xeon)"}], "quantum Monte Carlo and coupled clusters": [{"method": "AFQMC", "program": "Our DFT code; VASP 6.6.1", "structure_from": "r²SCAN", "calculation": "AFQMC on the volume", "qualified_as": {"volume": "in a supercell of 8 atoms, carried to the infinite crystal by the RPA"}, "uncertainty_of_the_calculation": {"volume": 0.23}, "notes": ["Our DFT code calculated the energy by auxiliary-field quantum Monte Carlo (AFQMC) at 19.27, 21.30 and 23.54 Å³ per atom, in a supercell of 8 atoms at one k-point, with a basis made from PBEsol's orbitals. VASP carried it to the infinite crystal by the random-phase approximation (RPA) on Hartree–Fock orbitals."], "values": {"volume": 21.18}}]}, "without_a_value": [{"methods": ["r²SCAN-L in VASP"], "why": "Our set-up doesn't run it."}, {"methods": ["OFR2 in VASP"], "why": "Our set-up doesn't run it."}]}